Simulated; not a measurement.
{"formula": "K4CdZnGe2", "space_group": "C2/m", "property": "refractive index and optical absorption", "method": {"name": "r²SCAN by independent particles, moved to HSE06's gap, without excitons, local fields, phonons or spin–orbit coupling", "program": "dft", "known_error": "In our tests on 54 crystals with direct gaps over 1.2 eV, it missed the refractive index measured below the gap by 3% on average, while Abbe numbers were about a quarter too high, and absorption near the edge was often only half the measured."}, "caution": "The crystal's structure or ground state is in some doubt; see the notes after the results.", "structure": {"cell": {"a": 7.998, "b": 10.484, "c": 6.16, "beta": 91.17}, "sites": [["K", "8j", 0.1403, 0.3301, 0.7487], ["Cd", "2a", 0, 0, 0], ["Zn", "2c", 0, 0, 0.5], ["Ge", "4i", 0.2463, 0, 0.734]], "relaxed_in": "r²SCAN", "starting_structure": "a calculated one from the Open Quantum Materials Database"}, "values": {"refractive_index_at_long_wavelengths": 3.1, "electronic_permittivity": 9.64, "refractive_index_at_589_nm": 4.59, "refractive_index_at_589_nm_by_polarisation": {"along b": 3.7, "at 29° from a": 4.95, "at 30° from c": 5.03}, "birefringence_at_long_wavelengths": 0.654, "birefringence_at_589_nm": 1.326, "abbe_number": null, "onset_of_direct_absorption_at_1_per_μm_eV": 0.94, "onset_above_band_gap_eV": 0.41, "onset_of_direct_absorption_at_10_per_μm_eV": 1.83, "direct_absorption_at_589_nm_per_μm": 35, "efficiency_of_an_ideal_solar_cell_0.5_μm_thick_by_direct_absorption_percent": 11.9}, "ground_state": {"method": "r²SCAN", "program": "dft", "energy_above_hull_meV_per_atom": 2, "magnetic_order": "none"}, "notes_on_the_results": {"notes": ["Every transition is moved up by 0.23 eV, which makes the least direct gap 0.89 eV, as in HSE06. The band gap in HSE06 is 0.53 eV, and without phonons nothing is absorbed between the two.", "The transition across r²SCAN's least direct gap, at Γ, is weak: its Kane energy 2|p|²/m is 0.22 eV, as a mean over polarisations. The first transition at that point whose mean Kane energy is 1 eV or more lies 0.80 eV higher.", "Some polarisation reaches 1 per μm at 0.89 eV, and at 1.32 eV all of them do, a spread of 0.43 eV. The first polarisation lies along b and the last at 7° from c, 90° apart.", "Up to 8 eV, the mean ε₂, smoothed by 0.1 eV, has peaks of 1.6 at 1.2 eV, 17 at 2.3 eV and 5.5 at 5.1 eV.", "Light of 589 nm lies above the direct gap, so the index there is the real part of a complex one, which we haven't tested and which can change fast with the wavelength. The mean index doesn't rise from 656 nm to 486, where it is 4.45 and 3.32, so it has no Abbe number.", "Sunlight (AM1.5G) offers 65.7 mA/cm² above the band gap of 0.53 eV, of which a film 500 nm thick on a mirror, with no reflection at its front, absorbs 49.3 by direct transitions. With only the radiative loss of a perfect absorber with that gap, a film's efficiency would be 11.9%.", "The onsets share the error of HSE06's gap. In our tests on 27 semiconductors to which it gave under 1 eV, HSE06 missed the measured gap by 0.2 eV on average.", "The remaining notes are on the crystal's structure and ground state.", "In r²SCAN, a gap as narrow as this crystal's is often half the real one, or less."]}, "run_times": {"this_property": ["HSE06 single point with band energies (8 atoms, 64 k-points, bands at 3 k-points): 15 s on 16 vCPUs (AMD EPYC).", "r²SCAN single point with independent-particle optics (8 atoms, 144 k-points, 72-point k-mesh for the optics, 94 bands, k·p interpolation between the k-points): 54 s on 4 vCPUs (Intel Xeon).", "r²SCAN single point with independent-particle optics (8 atoms, 144 k-points, 1 k-point for the optics, 14 empty bands): 21 s on 4 vCPUs (AMD EPYC).", "Together these used 9.0 vCPU-minutes."]}}